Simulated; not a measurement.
{"formula": "CsKCN2", "space_group": "Cm", "property": "spin–orbit splittings at the band edges", "method": {"name": "r²SCAN with spin–orbit coupling", "program": "dft", "known_error": "In our tests on 11 semiconductors with no atom heavier than tellurium, r²SCAN's split-off energies were typically 5% under the measured ones (in Carrier and Wei, arXiv:cond-mat/0403409), while its gaps are usually too narrow, and its spin splittings have had only one test against measurement (Sakano et al., arXiv:1205.3005)."}, "notes": ["The bands, and so the gap, were made self-consistent with spin–orbit coupling, with no atom moved.", "Coordinates of k are in the reciprocal axes of the conventional cell.", "The remaining notes are on the crystal's structure and ground state.", "The gap in r²SCAN is typically 20 to 30% too narrow, by our tests."], "structure": {"cell": {"a": 6.408, "b": 6.097, "c": 5.881, "beta": 107.32}, "sites": [["Cs", "2a", 0, 0, 0], ["K", "2a", 0.3715, 0, 0.5746], ["C", "2a", 0.6486, 0, 0.2689], ["N", "2a", 0.5093, 0, 0.0721], ["N", "2a", 0.7888, 0, 0.4666]], "relaxed_in": "r²SCAN", "starting_structure": "a calculated one from the Open Quantum Materials Database"}, "values": {"r²SCAN_gap_without_the_coupling_eV": 3.3, "r²SCAN_gap_with_the_coupling_eV": 3.3, "valence_top_at": "zone-boundary point k = (1, 0, −0.5)", "conduction_bottom_at": "Γ", "valence_spin_splitting_meV": 0, "valence_spin_splitting_coefficient_α_eV_Å": "under 0.05", "conduction_spin_splitting_meV": 0, "conduction_spin_splitting_coefficient_α_eV_Å": "under 0.05"}, "ground_state": {"method": "r²SCAN", "program": "dft", "energy_above_hull_meV_per_atom": 38, "magnetic_order": "none"}, "notes_on_the_results": {"notes": ["Without the coupling, neither edge is a threefold level that lies clear of the other bands, so no split-off energy is given.", "Spins at the valence edge: the band's two branches lie within 1 meV of each other. Near the zone-boundary point k = (1, 0, −0.5) they have no splitting that is linear in k, or one with a coefficient under 0.05 eV Å. The fit gives about 0.006, which is too small to be resolved here.", "Spins at the conduction edge: the band's two branches lie within 1 meV of each other. Near Γ they have no splitting that is linear in k, or one with a coefficient under 0.05 eV Å. The fit gives about 0.015, which is too small to be resolved here."]}, "run_times": {"this_property": ["r²SCAN+SOC single point with band energies (5 atoms, 100 k-points, with a search for the band edges over many further k-points): 13 s on 16 vCPUs (Intel Xeon)."]}}